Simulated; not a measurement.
{"formula": "Cs4K3NaBr8", "space_group": "R-3m", "property": "Bader charges", "method": {"name": "r²SCAN+rVV10, with Bader's analysis of the density", "program": "our DFT code", "known_error": "In our tests on over 100 crystals, our DFT code's and VASP's mean charges of an element differed by 0.01 e in the median, and by about 0.3 e at most, in perchlorates, where our DFT code's match a calculation with all the electrons."}, "notes": ["A Bader charge is not an oxidation state: in a salt it's usually smaller, and in an alloy it also counts how the atoms share the space.", "Our own script averages the atoms' charges, and gives any maximum of the density on a bond between two like atoms of a non-metal or metalloid to those atoms.", "The remaining notes are on the crystal's structure and ground state.", "The gap of a halide in r²SCAN+rVV10 is typically 25 to 35% too narrow, by our tests."], "structure": {"cell": {"a": 9.511, "c": 24.071}, "sites": [["Cs", "3a", 0, 0, 0], ["Cs", "9e", 0.5, 0, 0], ["K", "9d", 0.5, 0, 0.5], ["Na", "3b", 0, 0, 0.5], ["Br", "6c", 0, 0, 0.2402], ["Br", "18h", 0.1607, 0.8393, 0.5713]], "relaxed_in": "r²SCAN+rVV10", "starting_structure": "a calculated one from the Alexandria database"}, "values": {"mean_charges_e": {"Cs": 0.83, "K": 0.84, "Na": 0.89, "Br": -0.84}, "mean_basin_volumes_Å3": {"Cs": 40.0, "K": 22.1, "Na": 11.2, "Br": 47.8}}, "ground_state": {"method": "r²SCAN+rVV10", "program": "our DFT code", "energy_above_hull_meV_per_atom": 45, "magnetic_order": "none"}, "run_times": {"this_property": ["Our DFT code, r²SCAN+rVV10 single point with Bader charges (16 atoms, 4×4×4 k-mesh): 55 s on 4 vCPUs (Intel Xeon)."]}}